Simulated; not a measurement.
{"formula": "Pd2B", "space_group": "Pnnm", "property": "shifts of the vibrations at Γ with pressure", "method": {"name": "harmonic modes at Γ, from force constants by perturbation theory in r²SCAN, in cells with 2% less and more volume, with the shape and atoms relaxed", "program": "The DFT code, with our own scripts for the modes and their slopes", "known_error": "In our only test on a metal, Sb, the slope was nearly twice the measured one, while in 14 insulators without moments, half of 62 measured slopes, all under 10 cm⁻¹ per GPa, were met within 0.4."}, "notes": ["A Grüneisen parameter is −d ln ν/d ln V, and a slope is that times the frequency over the bulk modulus, both at zero pressure and 0 K.", "In our tests, two codes' Grüneisen parameters differed by up to 0.15 for lines above 170 cm⁻¹, and mostly by up to 0.4 for those from 90 to 150, and none under 90 was compared. For a line near 90 cm⁻¹ that pressure softens fast, they were −5.9 and −4.4.", "The k-points can move a metal's low modes far: in our tests a denser mesh raised one by half in one metal, and made a large imaginary one real in another."], "caution": "Some of these results are doubtful; see the notes after them.", "values": {"highest_mode_slope_cm-1_per_GPa": 4.5, "highest_mode_gruneisen_parameter": 1.44, "least_gruneisen_parameter_of_modes_from_50_cm-1": 1.1, "modes": [{"frequency_cm-1": 94, "symmetry": "Ag", "allowed_in": "Raman", "gruneisen_parameter": 4.7, "slope_cm-1_per_GPa": 2.4, "kinetic_energy_and_motion": "Pd 100%"}, {"frequency_cm-1": 123, "symmetry": "Au", "allowed_in": "neither Raman nor infrared", "gruneisen_parameter": 1.1, "slope_cm-1_per_GPa": 0.7, "kinetic_energy_and_motion": "Pd 94%"}, {"frequency_cm-1": 125, "symmetry": "B2u", "allowed_in": "infrared", "gruneisen_parameter": 1.6, "slope_cm-1_per_GPa": 1.1, "kinetic_energy_and_motion": "Pd 96%"}, {"frequency_cm-1": 132, "symmetry": "B3u", "allowed_in": "infrared", "gruneisen_parameter": 1.1, "slope_cm-1_per_GPa": 0.8, "kinetic_energy_and_motion": "Pd 95%"}, {"frequency_cm-1": 140, "symmetry": "B2g", "allowed_in": "Raman", "gruneisen_parameter": 1.6, "slope_cm-1_per_GPa": 1.2, "kinetic_energy_and_motion": "Pd 100%"}, {"frequency_cm-1": 147, "symmetry": "B3g", "allowed_in": "Raman", "gruneisen_parameter": 1.8, "slope_cm-1_per_GPa": 1.4, "kinetic_energy_and_motion": "Pd 100%"}, {"frequency_cm-1": 149, "symmetry": "B1g", "allowed_in": "Raman", "gruneisen_parameter": 4.1, "slope_cm-1_per_GPa": 3.3, "kinetic_energy_and_motion": "Pd 100%"}, {"frequency_cm-1": 178, "symmetry": "Ag", "allowed_in": "Raman", "gruneisen_parameter": 1.45, "slope_cm-1_per_GPa": 1.4, "kinetic_energy_and_motion": "Pd 100%"}, {"frequency_cm-1": 246, "symmetry": "B1g", "allowed_in": "Raman", "gruneisen_parameter": 1.48, "slope_cm-1_per_GPa": 2.0, "kinetic_energy_and_motion": "Pd 100%"}, {"frequency_cm-1": 453, "symmetry": "B3u", "allowed_in": "infrared", "gruneisen_parameter": 2.05, "slope_cm-1_per_GPa": 5.0, "kinetic_energy_and_motion": "B 90%; stretches Pd–B"}, {"frequency_cm-1": 469, "symmetry": "B2u", "allowed_in": "infrared", "gruneisen_parameter": 2.17, "slope_cm-1_per_GPa": 5.5, "kinetic_energy_and_motion": "B 92%; stretches Pd–B"}, {"frequency_cm-1": 525, "symmetry": "Au", "allowed_in": "neither Raman nor infrared", "gruneisen_parameter": 1.56, "slope_cm-1_per_GPa": 4.4, "kinetic_energy_and_motion": "B 94%; stretches Pd–B"}, {"frequency_cm-1": 554, "symmetry": "B2u", "allowed_in": "infrared", "gruneisen_parameter": 1.45, "slope_cm-1_per_GPa": 4.4, "kinetic_energy_and_motion": "B 99%; stretches Pd–B"}, {"frequency_cm-1": 564, "symmetry": "B3u", "allowed_in": "infrared", "gruneisen_parameter": 1.59, "slope_cm-1_per_GPa": 4.9, "kinetic_energy_and_motion": "B 100%; stretches Pd–B"}, {"frequency_cm-1": 571, "symmetry": "B1u", "allowed_in": "infrared", "gruneisen_parameter": 1.44, "slope_cm-1_per_GPa": 4.5, "kinetic_energy_and_motion": "B 95%; stretches Pd–B"}], "bulk_modulus_GPa": 184, "percent_change_of_axes_for_1_percent_of_volume": {"a": 0.41, "b": 0.22, "c": 0.37}}, "structure": {"cell": {"a": 4.701, "b": 5.147, "c": 3.145}, "sites": [["Pd", "4g", 0.2547, 0.3437, 0], ["B", "2a", 0, 0, 0]], "relaxed_in": "r²SCAN", "starting_structure": "a measured one from the Crystallography Open Database"}, "ground_state": {"method": "r²SCAN", "program": "dft", "energy_above_hull_meV_per_atom": 0, "magnetic_order": "none"}, "notes_on_the_results": {"notes": ["If it's really a metal, free electrons largely hide the infrared lines.", "A separate calculation of its harmonic spectrum, by frozen waves, found no imaginary mode at its own wavevectors."]}, "run_times": {"this_property": ["r²SCAN relaxation in a fixed cell, 8 runs (6 atoms, 1,152 k-points): from 6 s (1 step) to 19 s (3 steps) on 16 vCPUs, summing to 82 s.", "r²SCAN DFPT Γ-point phonons with their ground state, 3 runs (6 atoms, 1,152 k-points): 4.0 to 5.1 min each on 16 vCPUs (AMD EPYC), summing to 14 min.", "Together these used 4.1 vCPU-hours."]}}